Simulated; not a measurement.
{"formula": "MnCr2S4", "space_group": "Fd-3m", "property": "vacancy", "of": {"defect": "Mn vacancy", "charge": 0}, "method": {"name": "r²SCAN supercell, relaxed in a fixed cell", "program": "dft", "known_error": "In 25 pure metals the vacancy's energy was 0.3 eV from the measured one on average and up to 1.1 eV off, and five vacancies other than O's in compounds with a gap were 0.2 to 1.1 eV too low; no alloy or metallic compound was checked, and of magnetic compounds only two oxides, whose O vacancies were 0.3 and 0.9 eV too high."}, "notes": ["It is in a ferrimagnetic supercell of 70 atoms that repeats every 10.1 Å.", "In the compound the chemical potential of Mn is at most its element's, and wherever it is lower, the vacancy costs less by as much.", "Only the neutral defect was calculated, though in a crystal with a gap a charged one may cost less.", "The remaining notes are on the crystal's structure and ground state.", "r²SCAN can choose the wrong magnetic order, or give one to a crystal that really has none."], "caution": "The crystal's structure or ground state is in some doubt; see the notes after the results.", "values": {"formation_energy_with_its_atom_put_in_its_element_eV": 3.65, "the_same_with_no_atom_moved_eV": 3.81, "element_as": "antiferromagnetic δ-Mn (space group Im-3m, lower in r²SCAN than its usual form)", "change_of_net_moment_muB": 3.0}, "structure": {"origin_choice": 2, "cell": {"a": 10.104}, "sites": [["Mn", "8a", 0.125, 0.125, 0.125], ["Cr", "16d", 0.5, 0.5, 0.5], ["S", "32e", 0.2612, 0.2612, 0.2612]], "relaxed_in": "r²SCAN", "starting_structure": "a measured one from the Crystallography Open Database"}, "ground_state": {"method": "r²SCAN", "program": "dft", "energy_above_hull_meV_per_atom": 0, "magnetic_order": "ferrimagnetic"}, "notes_on_the_results": {"notes": ["A magnetic order or a slight distortion makes its Mn atoms unlike, and this is the cheapest that was calculated.", "Relaxing moves the nearest atoms: 4 S by 0.01 Å inwards.", "The crystal's gap in r²SCAN is 1.45 eV, and the vacancy leaves 2.0 empty states about 0.2 eV above the valence band. Its filled levels lie up to about 0.1 eV above the valence band.", "A learned potential (PET-OMat) gave DFT its first guesses. It also pushed the atoms around this vacancy to look for other minima, and the lowest that it reached in that way led DFT to a higher form. Four further starting structures for DFT had a new bond between two of the vacancy's anions, or one anion moved into the empty site. Those gave no clearly lower form. Also relaxed: Mn from a pushed guess, 0.22 eV higher (its largest move is Mn's 2.18 Å and its shortest new contact is Mn–S at 2.54 Å); another Mn from its first guess, 0.25 eV higher (its largest move is Cr's 0.05 Å); another Mn from a pushed guess, 0.46 eV higher (its largest move is Mn's 2.25 Å and its shortest new contact is Mn–S at 2.55 Å).", "The remaining notes are on the crystal's structure and ground state.", "Without a U, the gap in r²SCAN of a compound with moments on an open d shell can be several times too narrow."]}, "run_times": {"this_property": ["The learned potential PET-OMat, relaxations of a supercell with a vacancy (69 atoms, 2 defect positions): 35 s on 16 vCPUs (AMD EPYC).", "r²SCAN relaxation in a fixed cell, 9 runs (4 k-points, spin-polarised): from 38 s (69 atoms, 4 steps) to 1.7 min (69 atoms, 13 steps) on 16 vCPUs (AMD EPYC), summing to 8.6 min.", "r²SCAN single point, 11 runs (69 atoms, spin-polarised): from 19 s (4 k-points) to 58 s (3×3×3 k-mesh) on 16 vCPUs (AMD EPYC), summing to 5.2 min.", "r²SCAN single point, 2 runs (14 atoms, spin-polarised): 9 s (20 k-points) and 21 s (135 k-points) on 4 vCPUs (AMD EPYC).", "Together these used 3.9 vCPU-hours.", "Its runs, timed or not, include those on the perfect crystal, but not any shared ones behind its element's energy."]}}